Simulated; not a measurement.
{"formula": "AgZn2InTe4", "space_group": "I-42m", "property": "lattice thermal conductivity", "of": {"temperature_K": 600}, "method": {"name": "the phonons' Boltzmann equation with three-phonon, four-phonon and isotope scattering, and wave-like tunnelling between branches, on forces from r²SCAN+rVV10", "program": "The DFT code, phono3py 4.13 and FourPhonon 1.3, with our own scripts for the force constants", "known_error": "In our tests near 300 K, some in PBEsol, crystals that were too anharmonic for this method or had imaginary modes came out at 0.3 to 4 times the measured value."}, "notes": ["The crystal is taken as perfectly ordered, and any mixing of its elements on one kind of site, as in a solid solution, would usually lower the conductivity, and greatly if their masses differ widely.", "Wavevectors q are in the reciprocal axes of the conventional cell.", "The values leave out spin–orbit coupling.", "The remaining notes are on the crystal's structure and ground state.", "r²SCAN+rVV10 puts Cu's and Ag's filled d levels too high, so such a compound's gap is typically 0.6 to 1.1 eV too narrow, and can close.", "With spin–orbit coupling a gap in r²SCAN+rVV10 is usually too narrow, so it needn't be nearer the real one than the gap without."], "caution": "Some of these results are doubtful; see the notes after them.", "structure": {"cell": {"a": 6.259, "c": 12.526}, "sites": [["Ag", "2a", 0, 0, 0], ["Zn", "4d", 0, 0.5, 0.25], ["In", "2b", 0, 0, 0.5], ["Te", "8i", 0.2472, 0.2472, 0.1335]], "relaxed_in": "r²SCAN+rVV10", "starting_structure": "a calculated one from the Materials Project"}, "values": {"conductivity_W_per_m_K": null}, "ground_state": {"method": "r²SCAN+rVV10", "program": "dft", "energy_above_hull_meV_per_atom": 10, "magnetic_order": "none"}, "notes_on_the_results": {"notes": ["The conductivity isn't settled, since in displacements as large as thermal motion's at 600 K the cubic forces are 31.8% of the harmonic ones, and we trust force constants of the lattice at rest only up to 30%. Its phonons' widths are on average 4.8% of their frequencies. The fitted force constants give no imaginary phonon.", "The solution itself came to 1.55 W/(m K), as a mean over directions. That and the figures below may be far off, and count as no values. In our tests, crystals that were too anharmonic mostly came out at 0.4 to 0.9 times their measured conductivities, but CuI at 4 times. The force constants were fitted to the forces in 140 randomly displaced supercells, with Born charges found by perturbation theory with r²SCAN.", "By direction, the solution came to 1.60 W/(m K) in the plane of a and b, and 1.45 along c.", "The heat capacity is 1.34 MJ/(m³ K). In displacements as large as classical thermal motion's, the cubic forces are 32% of the harmonic ones. The strongest bonds set that figure, which says little of a loosely held atom. Over all the modes, most of which carry little heat, the phonons' widths are on average 4.8% of their frequencies, and would be 2.5% without four-phonon scattering. Four-phonon collisions make 35% of the scattering of those that carry the heat.", "Half of the heat is carried by phonons below 25 cm⁻¹, and nine tenths below 73, in a spectrum that reaches 192 and whose widest gap runs from 150 to 160. Half is carried by free paths of over 40 nm, in modes that hold 0.67% of the heat capacity. Half is carried by phonons that are faster than 1.7 km/s, and half by those that live longer than 23 ps. These medians follow whichever modes still carry the heat, so more scattering can raise them.", "By frequency, in steps of 10 cm⁻¹ from zero, the shares of the heat are 11, 30, 20, 12, 6, 6, 4, 3, 3 and 2%, with 4% above 100. By branch, counted from the lowest at each wavevector, the first 6 carry 30, 25, 18, 2, 3 and 2%, and the other 18 together 20%.", "These are the 8 modes with the largest shares of the heat on this mesh of 1,210 wavevectors, each with its number of equivalent wavevectors, its frequency, speed and lifetime, and their joint share: branch 3 at q = (1/11, 0, 0), ×4, 16 cm⁻¹, 3.3 km/s, 68 ps, 5.0%; branch 1 at q = (1/11, 0, 1/5), ×8, 10 cm⁻¹, 1.4 km/s, 150 ps, 3.4%; branch 3 at q = (1/11, 0, 1/5), ×8, 26 cm⁻¹, 3.4 km/s, 23 ps, 3.3%; branch 2 at q = (1/11, 0, 0), ×4, 10 cm⁻¹, 1.9 km/s, 120 ps, 3.2%; branch 3 at q = (0, 0, 1/5), ×2, 18 cm⁻¹, 3.3 km/s, 70 ps, 3.0%; branch 1 at q = (1/11, 0, 0), ×4, 9 cm⁻¹, 1.8 km/s, 120 ps, 2.7%; branch 2 at q = (1/11, 0, 1/5), ×8, 15 cm⁻¹, 2.0 km/s, 53 ps, 2.6%; branch 3 at q = (1/11, 1/11, 0), ×4, 24 cm⁻¹, 3.4 km/s, 33 ps, 2.2%. The modes nearest Γ also stand for the longer waves that the mesh misses, so their shares, and those of the lowest frequencies, depend on the mesh. The four-phonon rates are sampled at random, so the lifetime and share of a mode that is scattered mostly that way can be far off.", "It would be 60% higher without four-phonon scattering, the same with one isotope of each element, and 1% lower by relaxation times, which treat every collision as resisting the flow. Tunnelling between modes gives 8% of it, or 0.12 W/(m K), which is left out of the shares of the heat above. Our own correction for the longest sound waves, which phono3py's mesh samples poorly, gives 13% of the conductivity. In grains of 100 nm, whose walls scatter every phonon, it is 1.05 W/(m K), or 68% as much. Of the heat in those grains, tunnelling aside, half is carried below 32 cm⁻¹ and nine tenths below 83, and the lowest three branches carry 60%. With the bulk crystal's tunnelling, the conductivity within such a grain is 1.10 W/(m K) along a, 1.10 along b and 0.94 along c. Tunnelling isn't calculated again for the mean values without four-phonon scattering, with one isotope of each element and in grains, but is held at 0.12 W/(m K).", "By the fitted force constants, the lowest optical mode at Γ is 40 cm⁻¹, moving the atoms mostly perpendicular to c, with 45% of its kinetic energy on Te, 31% on Ag and 21% on Zn; and the lowest mode of the waves that double the cell, at q = (1/2, 1/2, 0), is 30 cm⁻¹, moving the atoms mostly perpendicular to c, with 45% of its kinetic energy on Te, 35% on Ag and 19% on In. Under 40 cm⁻¹ the fit can be off by tens of cm⁻¹, and can hide a weak instability.", "At 600 K its phonons are strongly damped. Heat then also shifts their frequencies, which is left out, and can change the value by a third or more.", "A separate calculation of its harmonic spectrum, by frozen waves, found no imaginary mode at its own wavevectors."]}, "run_times": {"this_property": ["Drawing of randomly displaced supercells: 2 s on 4 vCPUs (AMD EPYC).", "r²SCAN+rVV10 single point, 128 runs: from 7 s (32 atoms, 2×2×2 k-mesh) to 31 s (40 atoms, 12 k-points) on 16 vCPUs (AMD EPYC), summing to 29 min.", "r²SCAN+rVV10 single point, 16 runs (24 atoms, 9 k-points): 21 to 43 s each on 4 vCPUs (AMD EPYC), summing to 6.7 min.", "r²SCAN DFPT permittivity and Born charges with their ground state (8 atoms, 5×5×5 k-mesh, 7×7×7 k-mesh for the density and further k-points of its own for the field's response): 4.7 min on 4 vCPUs (Intel Xeon 6975P-C).", "phono3py and FourPhonon, phonon Boltzmann transport with three-phonon scattering and randomly sampled four-phonon processes, after a fit of force constants to given forces (8 atoms, 1,210 three-phonon q-points): 2.4 min on 16 vCPUs (AMD EPYC).", "Together these used 9.2 vCPU-hours."]}}